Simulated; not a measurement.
{"material": "amorphous SiO₂/largely crystalline HfO₂ with an oxide layer of 50% Ce and 50% Po", "family": "dipole layers between amorphous silica and largely crystalline hafnia", "design": {"dopant": "Ce", "codopant": "Po", "share": 50}, "added_cations_1e14_per_cm2": {"Ce": 3.63, "Po": 3.63}, "method": "Learned potentials made this structure. NEP89 quenched the two films, and PET-MAD relaxed them, and then, with every mass set to 25 u, melted the middle of the stack at 5000 K, held it at 3200 K for 4.5 ps, cooled it to 1400 K in 9 ps and then to 100 K, and relaxed it. r²SCAN at 500 eV (PAW, Γ point, dipole correction) then relaxed it for up to 12 steps, towards 0.12 eV/Å. Atoms tagged 0 stayed where the potentials put them, and those tagged 2 moved as one body. The undoped stacks' and crystalline oxides' values were calculated beforehand in the DFT code, with the same PAW files. A threshold shift is the vacuum step of a blank, which is the same stack with a layer of HfO₂, less this stack's.", "check_against_measurements": "This method missed its check: for six elements, differences between mean shifts were 0.32 V off, where 0.25 was allowed and predicting no change gives 0.44. That supports a large change's direction, and not its size. The other quantities are unchecked. No measured shift was compared for Ce. No measured shift was compared for Po.", "limits": "There is no silicon channel, gate metal or fixed charge, and the layer was put at the interface by hand. The potentials have no explicit long-range electrostatics. PET-MAD's energies favour large dipoles more than r²SCAN's do, so it probably exaggerates differences between layers. The slab's free faces can set its gap. The melt's height is fixed by an assumed volume for each oxide, which the added thickness mostly repeats.", "note": "This is one small glass. Its step scatters from glass to glass by 0.6 to 1.2 V, depending on the layer, so only the mean of many is a prediction. A state's shares are as the DFT code divides it among the atoms, and another division would give other shares.", "zero_of_the_shifts": "The blank only adds HfO₂ to HfO₂, which should shift nothing, yet its vacuum step lies 0.26 ± 0.05 V from that of the stack with no layer, for an unknown cause. So the zero of these shifts is unsure by about that much, and those from the blank were mostly more negative than the measured ones.", "threshold_shift_of_all_cells_V": {"mean": -0.741, "standard_error": 0.06, "cells": 122, "mean_from_the_stack_with_no_layer": -0.474}, "r2SCAN": {"vacuum_step_hafnia_less_silica_eV": -0.202, "slab_gap_eV": 1.07, "highest_filled_state_shares": {"Si": 0.0, "O": 0.95, "Hf": 0.05, "Ce": 0.0, "Po": 0.0}, "lowest_empty_state_shares": {"Si": 0.0, "O": 0.04, "Hf": 0.0, "Ce": 0.96, "Po": 0.0}, "threshold_shift_V": -1.65, "largest_force_left_eV_per_angstrom": 0.179, "dopants": {"Ce": {"effective_coordination_number": 4.96, "oxygen_bond_angstrom": 2.236, "share_of_its_oxygens_on_Si": 0.4, "share_of_its_oxygens_on_Hf": 0.6}, "Po": {"effective_coordination_number": 3.79, "oxygen_bond_angstrom": 2.075, "share_of_its_oxygens_on_Si": 0.56, "share_of_its_oxygens_on_Hf": 0.38}}, "Si_O_Si_bridges": 37, "oxygens_on_one_Si": 22, "O_O_bonds": 0}, "structure_from_the_learned_potentials": {"cell_angstrom": [10.5, 10.5, 30.0], "elements": "Si Si Si O O O O O Si O O O O O O O O O Si O Si O O O Si O O O O O Si O Si O O Si Si O Si Si Si O O O Si O O O Si O O Si O Si Si O O O O O O O O Si O O O Si Si O Si Si Hf O O Hf Hf O Hf O O O O O O Hf O Hf O Hf Hf O O Hf Hf O O O O Hf O O Hf O O O O Hf Hf Hf O Hf O O O O O Hf O O O O O Hf O Hf Hf O Hf O O O Hf O Hf O O O O O Hf O O O Ce Po O O O O Ce O O O Po O Ce O O O Ce Po O O O O Po O", "tags": "101000110010010110110100101010110101100011110110011011010001100101011000122122212221121222221212122211121121112211112121112121221111222221211121111111111111111111111111", "positions_angstrom": [[6.266, 9.601, 10.358], [5.356, 6.507, 6.101], [5.826, 1.113, 9.118], [4.18, 5.397, 5.94], [1.628, 4.806, 5.869], [1.114, 8.47, 8.035], [4.077, 2.827, 10.943], [5.473, 7.062, 15.506], [8.049, 5.33, 6.313], [6.78, 2.412, 8.766], [6.742, 8.696, 17.517], [6.089, 2.103, 6.249], [2.906, 4.525, 8.165], [4.323, 4.954, 12.549], [0.042, 10.028, 6.237], [6.494, 3.819, 11.448], [2.372, 2.218, 12.9], [6.75, 5.894, 5.508], [3.19, 5.527, 9.377], [7.185, 9.221, 11.596], [1.043, 8.726, 6.443], [5.389, 8.24, 10.047], [2.514, 9.02, 5.884], [9.442, 9.755, 8.569], [0.242, 1.897, 9.74], [4.476, 9.098, 7.788], [4.964, 10.398, 16.318], [7.927, 3.803, 6.822], [5.61, 0.629, 10.694], [8.487, 1.21, 7.018], [0.415, 8.486, 16.343], [9.295, 2.506, 10.026], [0.017, 8.71, 9.193], [0.324, 6.027, 18.671], [3.513, 2.834, 6.228], [9.622, 3.918, 13.938], [1.411, 10.158, 11.296], [0.571, 7.324, 5.783], [4.574, 1.642, 6.601], [4.758, 7.742, 8.621], [6.986, 7.024, 14.902], [0.19, 0.666, 10.866], [6.709, 10.204, 8.881], [0.429, 4.787, 13.823], [0.358, 5.767, 6.222], [9.0, 7.506, 12.418], [1.55, 2.722, 10.28], [5.62, 6.753, 7.684], [9.351, 6.058, 8.748], [2.232, 5.638, 10.71], [8.917, 5.11, 9.963], [4.083, 9.208, 6.207], [4.683, 5.185, 9.996], [3.122, 2.403, 14.402], [9.804, 0.37, 7.441], [9.606, 7.452, 9.514], [4.896, 7.964, 5.482], [0.142, 5.61, 7.843], [4.504, 1.344, 8.205], [9.07, 10.252, 12.945], [2.422, 1.276, 15.381], [0.369, 1.413, 8.145], [4.37, 0.25, 5.783], [4.954, 4.143, 11.245], [9.456, 5.36, 5.486], [9.754, 3.993, 20.632], [3.315, 7.041, 8.788], [2.692, 2.098, 11.288], [8.237, 8.879, 12.87], [8.207, 6.273, 7.634], [3.06, 4.377, 6.541], [7.349, 2.369, 7.23], [3.181, 10.417, 17.25], [9.825, 5.361, 24.462], [6.328, 8.168, 24.517], [0.892, 5.091, 20.403], [1.078, 9.319, 24.086], [9.827, 0.111, 24.463], [8.075, 4.068, 24.091], [2.809, 3.801, 15.13], [1.077, 7.849, 22.696], [1.075, 5.324, 22.504], [2.825, 5.361, 24.457], [4.264, 4.414, 18.66], [8.732, 4.253, 12.562], [2.827, 1.485, 22.987], [1.738, 3.486, 19.557], [8.078, 9.318, 24.09], [6.323, 2.918, 24.518], [6.326, 1.482, 22.992], [1.076, 4.069, 24.085], [8.074, 2.597, 22.704], [6.422, 6.602, 20.901], [2.827, 6.735, 22.987], [7.917, 0.306, 20.323], [4.585, 0.074, 22.505], [6.907, 5.984, 13.641], [2.827, 8.171, 24.513], [4.582, 5.325, 22.506], [4.577, 4.068, 24.088], [2.796, 6.105, 20.795], [1.949, 9.027, 16.491], [1.127, 0.576, 20.098], [8.077, 7.848, 22.701], [2.858, 5.759, 16.835], [2.395, 6.72, 13.821], [8.076, 5.322, 22.507], [1.569, 5.485, 15.282], [10.154, 7.881, 19.389], [4.734, 6.022, 17.034], [4.579, 7.849, 22.699], [9.824, 1.482, 22.99], [7.194, 1.795, 13.454], [9.771, 1.111, 20.713], [0.294, 6.906, 15.955], [8.294, 6.578, 18.839], [8.076, 0.072, 22.508], [9.272, 5.38, 17.116], [6.326, 5.359, 24.464], [9.994, 8.714, 17.622], [7.37, 8.52, 14.232], [6.77, 2.126, 16.247], [1.075, 0.074, 22.503], [6.79, 7.96, 19.317], [9.83, 8.17, 24.513], [4.682, 5.514, 20.31], [4.58, 9.319, 24.088], [1.074, 2.598, 22.696], [8.183, 5.09, 20.313], [8.206, 4.113, 18.3], [6.32, 1.51, 20.8], [4.462, 1.639, 18.508], [6.328, 6.732, 22.991], [4.577, 2.599, 22.698], [9.826, 6.734, 22.989], [6.327, 0.109, 24.466], [2.828, 0.111, 24.456], [6.139, 9.535, 20.353], [2.824, 2.921, 24.511], [1.698, 1.084, 18.182], [4.598, 0.386, 20.21], [2.855, 1.191, 20.905], [9.827, 2.92, 24.515], [1.011, 9.172, 19.976], [6.253, 2.953, 18.391], [6.392, 3.404, 14.726], [9.895, 2.338, 13.562], [7.426, 0.803, 18.367], [8.015, 6.535, 16.04], [5.684, 4.346, 16.55], [0.433, 0.506, 14.21], [1.041, 8.852, 10.452], [6.347, 4.165, 20.235], [9.844, 6.562, 20.961], [6.964, 10.395, 16.463], [8.55, 8.955, 19.969], [8.203, 1.94, 11.806], [5.076, 6.883, 18.801], [1.507, 9.797, 12.843], [8.751, 4.083, 15.293], [2.371, 3.344, 17.678], [3.357, 6.712, 12.163], [4.7, 2.246, 14.195], [10.175, 9.435, 15.237], [2.756, 0.5, 10.908], [3.693, 9.651, 18.963], [7.823, 5.869, 11.679], [0.553, 4.257, 16.678]]}, "structure_after_r2SCAN": {"cell_angstrom": [10.5, 10.5, 30.0], "elements": "Si Si Si O O O O O Si O O O O O O O O O Si O Si O O O Si O O O O O Si O Si O O Si Si O Si Si Si O O O Si O O O Si O O Si O Si Si O O O O O O O O Si O O O Si Si O Si Si Hf O O Hf Hf O Hf O O O O O O Hf O Hf O Hf Hf O O Hf Hf O O O O Hf O O Hf O O O O Hf Hf Hf O Hf O O O O O Hf O O O O O Hf O Hf Hf O Hf O O O Hf O Hf O O O O O Hf O O O Ce Po O O O O Ce O O O Po O Ce O O O Ce Po O O O O Po O", "tags": "101000110010010110110100101010110101100011110110011011010001100101011000122122212221121222221212122211121121112211112121112121221111222221211121111111111111111111111111", "positions_angstrom": [[6.287, 9.59, 10.271], [5.356, 6.507, 6.101], [5.833, 1.118, 9.099], [4.18, 5.397, 5.94], [1.628, 4.806, 5.869], [1.114, 8.47, 8.035], [3.979, 2.851, 10.972], [5.179, 7.212, 15.054], [8.049, 5.33, 6.313], [6.78, 2.412, 8.766], [6.09, 8.659, 17.341], [6.089, 2.103, 6.249], [2.906, 4.525, 8.165], [4.198, 4.965, 12.578], [0.042, 10.028, 6.237], [6.405, 3.845, 11.464], [2.152, 2.348, 12.89], [6.75, 5.894, 5.508], [3.16, 5.538, 9.379], [7.305, 9.167, 11.387], [1.043, 8.726, 6.443], [5.374, 8.244, 10.041], [2.514, 9.02, 5.884], [9.442, 9.755, 8.569], [0.163, 1.908, 9.734], [4.476, 9.098, 7.788], [4.474, 10.482, 16.171], [7.927, 3.803, 6.822], [5.642, 0.608, 10.669], [8.487, 1.21, 7.018], [-0.126, 8.585, 16.187], [9.184, 2.435, 10.022], [0.017, 8.71, 9.193], [-0.218, 6.194, 18.547], [3.513, 2.834, 6.228], [9.474, 3.861, 13.97], [1.357, 10.191, 11.326], [0.571, 7.324, 5.783], [4.574, 1.642, 6.601], [4.758, 7.742, 8.621], [6.752, 7.083, 14.648], [0.147, 0.687, 10.865], [6.688, 10.208, 8.797], [0.276, 4.721, 13.813], [0.358, 5.767, 6.222], [8.989, 7.43, 12.376], [1.454, 2.763, 10.261], [5.62, 6.753, 7.684], [9.351, 6.058, 8.748], [2.186, 5.679, 10.69], [8.945, 5.07, 9.926], [4.083, 9.208, 6.207], [4.639, 5.202, 10.027], [2.86, 2.576, 14.398], [9.804, 0.37, 7.441], [9.607, 7.45, 9.512], [4.896, 7.964, 5.482], [0.142, 5.61, 7.843], [4.504, 1.344, 8.205], [9.038, 10.243, 12.764], [2.148, 1.456, 15.387], [0.369, 1.413, 8.145], [4.37, 0.25, 5.783], [4.864, 4.16, 11.283], [9.456, 5.36, 5.486], [9.21, 4.182, 20.534], [3.315, 7.041, 8.788], [2.569, 2.163, 11.309], [8.249, 8.831, 12.736], [8.207, 6.273, 7.634], [3.06, 4.377, 6.541], [7.349, 2.369, 7.23], [2.73, 10.57, 17.189], [9.249, 5.583, 24.325], [5.752, 8.39, 24.38], [0.361, 5.256, 20.292], [0.502, 9.541, 23.949], [9.251, 0.333, 24.326], [7.499, 4.291, 23.954], [2.565, 3.948, 15.183], [0.501, 8.071, 22.559], [0.499, 5.547, 22.367], [2.249, 5.584, 24.32], [3.752, 4.483, 18.505], [8.655, 4.141, 12.54], [2.251, 1.708, 22.85], [1.218, 3.644, 19.504], [7.502, 9.54, 23.954], [5.747, 3.141, 24.381], [5.75, 1.704, 22.856], [0.5, 4.291, 23.948], [7.498, 2.82, 22.567], [5.838, 6.763, 20.772], [2.251, 6.958, 22.85], [7.351, 0.45, 20.245], [4.009, 0.297, 22.368], [6.773, 5.955, 13.469], [2.251, 8.394, 24.376], [4.006, 5.548, 22.369], [4.001, 4.291, 23.951], [2.245, 6.282, 20.627], [1.318, 9.38, 16.205], [0.551, 0.74, 20.032], [7.501, 8.07, 22.564], [2.704, 6.295, 16.518], [2.057, 6.74, 13.657], [7.5, 5.544, 22.37], [1.29, 5.629, 15.268], [9.598, 8.053, 19.266], [4.565, 6.338, 16.75], [4.003, 8.072, 22.562], [9.248, 1.705, 22.853], [7.008, 1.802, 13.455], [9.184, 1.298, 20.567], [-0.087, 7.01, 15.836], [7.733, 6.733, 18.735], [7.5, 0.295, 22.371], [8.88, 5.449, 17.034], [5.75, 5.581, 24.328], [9.466, 8.835, 17.461], [7.206, 8.536, 13.974], [6.413, 2.193, 16.2], [0.499, 0.297, 22.366], [6.232, 8.106, 19.242], [9.254, 8.393, 24.377], [4.114, 5.651, 20.138], [4.004, 9.541, 23.951], [0.498, 2.82, 22.559], [7.645, 5.274, 20.222], [7.745, 4.24, 18.175], [5.733, 1.694, 20.607], [3.856, 1.726, 18.3], [5.752, 6.955, 22.854], [4.001, 2.822, 22.561], [9.25, 6.956, 22.852], [5.751, 0.331, 24.329], [2.252, 0.334, 24.319], [5.594, 9.673, 20.312], [2.248, 3.144, 24.374], [1.172, 1.201, 18.098], [4.049, 0.513, 20.127], [2.31, 1.352, 20.761], [9.251, 3.143, 24.378], [0.452, 9.346, 19.844], [5.751, 3.109, 18.267], [6.161, 3.449, 14.664], [9.728, 2.257, 13.713], [6.807, 0.828, 18.262], [7.628, 6.608, 15.915], [5.355, 4.535, 16.388], [0.308, 0.407, 14.3], [1.033, 8.886, 10.452], [5.817, 4.331, 20.078], [9.289, 6.755, 20.822], [6.438, 10.417, 16.405], [7.992, 9.137, 19.789], [8.149, 1.816, 11.87], [4.582, 6.97, 18.66], [1.439, 9.813, 12.868], [8.513, 4.132, 15.25], [1.989, 3.33, 17.671], [3.247, 6.713, 12.181], [4.432, 2.4, 14.146], [9.596, 9.422, 15.031], [2.693, 0.561, 10.968], [3.214, 9.731, 18.852], [7.824, 5.757, 11.626], [0.278, 4.453, 16.669]]}, "run_times": ["melt and quench of 2 cells with the learned potential PET-MAD, 64 runs (168 atoms): 2,161 to 6,933 s each on 4 vCPUs (AMD EPYC, Intel Xeon).", "r²SCAN relaxation, 127 runs (168 atoms): 713 to 6,654 s each on 16 vCPUs (AMD EPYC, Intel Xeon).", "HSE06 single point, 4 runs (168 atoms): 959 to 1,657 s each on 16 vCPUs (AMD EPYC, Intel Xeon).", "r²SCAN relaxation, with no result as it passed its time limit: 21,604 s on 16 vCPUs (Intel Xeon)."]}